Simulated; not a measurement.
{"formula": "CaCoGa6", "space_group": "P4/mmm", "property": "plasma frequency and Fermi velocity", "method": {"name": "r²SCAN", "program": "The DFT code and BoltzTraP2 26.3.1", "known_error": "In our tests on 28 metals, its plasma frequencies missed the measured ones by 13% in the median and were mostly too high, most of all in the magnets Fe and FeSn, at 1.7 and 2.6 times the measured."}, "notes": ["BoltzTraP2 interpolated the bands from 354 irreducible k-points. The sums over the Fermi surface are at 300 K, without spin–orbit coupling. The plasma frequency is Drude's, unscreened. All electrons are taken to have one mean free path λ, which isn't calculated. Correlations that make electrons heavier are left out.", "The remaining notes are on the crystal's structure and ground state.", "r²SCAN puts the magnetic metals Cr, Fe and Co too low in energy beside many of their compounds, so one that has been made can seem unstable, most of all where that element is among its competing phases."], "values": {"plasma_frequency_eV": 5.17, "rms_fermi_velocity_1e5_m_per_s": 7.17, "resistivity_times_mean_free_path_1e-16_ohm_m2": 13.8, "lowest_plasma_frequency_eV": 4.5, "highest_plasma_frequency_eV": 5.47, "resistivity_times_mean_free_path_along_best_axis_1e-16_ohm_m2": 12.2, "resistivity_times_mean_free_path_along_worst_axis_1e-16_ohm_m2": 19.1}, "structure": {"cell": {"a": 4.118, "c": 8.288}, "sites": [["Ca", "1a", 0, 0, 0], ["Co", "1b", 0, 0, 0.5], ["Ga", "2h", 0.5, 0.5, 0.1464], ["Ga", "4i", 0, 0.5, 0.3406]], "relaxed_in": "r²SCAN", "starting_structure": "a calculated one from the Alexandria database"}, "ground_state": {"method": "r²SCAN", "program": "dft", "energy_above_hull_meV_per_atom": 33, "magnetic_order": "none"}, "notes_on_the_results": {"notes": ["The plasma frequency is 5.47 eV in the ab plane and 4.50 along c, with a root mean square of 5.17. On their own k-mesh, these sums have 0.35 states per eV and atom at the Fermi level.", "The resistivity times λ is 12.2 × 10⁻¹⁶ Ω m² in the ab plane and 19.1 along c, with a harmonic mean of 13.8."]}, "run_times": {"this_property": ["r²SCAN single point with band energies, 2 runs (8 atoms, 294 k-points): 14 s (bands at 65 k-points) and 16 s (bands at 147 k-points) on 4 vCPUs (AMD EPYC).", "r²SCAN single point with band energies, 3 runs (8 atoms, 294 k-points): from 8 s to 10 s (both of those: bands at 320 k-points) on 16 vCPUs (AMD EPYC), summing to 28 s.", "BoltzTraP2, band interpolation and Boltzmann transport, 3 runs (8 atoms, 4 bands): from 6 s (65 irreducible k-points) to 7 s (354 irreducible k-points) on 4 vCPUs (AMD EPYC), summing to 20 s.", "Together these used 11 vCPU-minutes."]}}